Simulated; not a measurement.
{"formula": "C11H8O3", "space_group": "P-1", "property": "refractive index and optical absorption", "method": {"name": "r²SCAN+rVV10 by independent particles, moved to HSE06's gap, without excitons, local fields, phonons or spin–orbit coupling", "program": "dft", "known_error": "In our tests on three crystals of molecules or rare-gas atoms the refractive index was 6 to 9% too high, partly because their relaxed cells are denser than the measured ones."}, "notes": ["Local fields, which are strong in a molecule or a molecular ion, would lower the index most along its bonds, and can halve the birefringence, though they hardly changed a carbonate's.", "The onsets rest on HSE06's gap, which is too narrow in such crystals, and leave out excitons, which lower a real edge and so take back much of that error, or reverse it. In our two tests, that gap lay 0.3 and 0.4 eV above the measured edge of absorption.", "Coordinates of k are in the reciprocal axes of the conventional cell.", "The remaining notes are on the crystal's structure and ground state.", "In a crystal of molecules, the gap in r²SCAN+rVV10 was typically 35 to 45% narrower than by G₀W₀ in our tests."], "structure": {"cell": {"a": 6.612, "b": 6.738, "c": 10.07, "alpha": 72.6, "beta": 85.02, "gamma": 68.63}, "sites": [["C", "2i", 0.0205, 0.1905, 0.3445], ["C", "2i", 0.0656, 0.7439, 0.9341], ["C", "2i", 0.0733, 0.2989, 0.6844], ["C", "2i", 0.0872, 0.2664, 0.8342], ["C", "2i", 0.1048, 0.7159, 0.0811], ["C", "2i", 0.1445, 0.2039, 0.1141], ["C", "2i", 0.1903, 0.1672, 0.253], ["C", "2i", 0.1946, 0.7518, 0.6998], ["C", "2i", 0.234, 0.7217, 0.8389], ["C", "2i", 0.2825, 0.2246, 0.8919], ["C", "2i", 0.3756, 0.724, 0.5989], ["H", "2i", 0.055, 0.17, 0.452], ["H", "2i", 0.093, 0.6511, 0.357], ["H", "2i", 0.3559, 0.1242, 0.287], ["H", "2i", 0.4028, 0.8811, 0.5528], ["H", "2i", 0.3976, 0.6754, 0.8781], ["H", "2i", 0.339, 0.6731, 0.5135], ["H", "2i", 0.4284, 0.2174, 0.8327], ["H", "2i", 0.473, 0.3996, 0.3496], ["O", "2i", 0.2292, 0.2744, 0.6085], ["O", "2i", 0.285, 0.6822, 0.1273], ["O", "2i", 0.3165, 0.1901, 0.0259]], "relaxed_in": "r²SCAN+rVV10", "starting_structure": "a measured one from the Crystallography Open Database"}, "values": {"refractive_index_at_long_wavelengths": 1.85, "electronic_permittivity": 3.42, "refractive_index_at_589_nm": 1.92, "refractive_index_at_589_nm_by_polarisation": {"at 15° from b": 1.55, "at 12° from a": 2.02, "at 6° from c": 2.13}, "birefringence_at_long_wavelengths": 0.496, "birefringence_at_589_nm": 0.578, "abbe_number": 16, "onset_of_direct_absorption_at_1_per_μm_eV": 3.89, "onset_above_band_gap_eV": 0.14, "onset_of_direct_absorption_at_10_per_μm_eV": 4.06, "direct_absorption_at_589_nm_per_μm": 0, "efficiency_of_an_ideal_solar_cell_0.5_μm_thick_by_direct_absorption_percent": 0.1}, "ground_state": {"method": "r²SCAN+rVV10", "program": "dft", "energy_above_hull_meV_per_atom": 250, "magnetic_order": "none"}, "notes_on_the_results": {"notes": ["Every transition is moved up by 0.98 eV, which makes the least direct gap 3.80 eV, as in HSE06. The band gap in HSE06 is 3.75 eV, and without phonons nothing is absorbed between the two.", "The transition across r²SCAN+rVV10's least direct gap, at a point near k = (0.19, 0.39, 0), is weak: its Kane energy 2|p|²/m is 0.02 eV, as a mean over polarisations. The first transition at that point whose mean Kane energy is 1 eV or more lies 1.22 eV higher.", "Some polarisation reaches 1 per μm at 3.84 eV, and at 4.06 eV all of them do, a spread of 0.22 eV. The first polarisation lies at 30° from c and the last at 15° from b, 76° apart.", "Up to 11 eV, the mean ε₂, smoothed by 0.1 eV, has 5 peaks, of which the lowest in energy and the most prominent are 4.0 at 4.3 eV, 3.8 at 4.8 eV, 4.4 at 5.5 eV and 2.5 at 7.1 eV.", "The remaining notes are on the crystal's structure and ground state.", "Its volume ends 9% smaller than in the measured structure from which it began. The calculation leaves out thermal and zero-point expansion."]}, "run_times": {"this_property": ["HSE06 single point with band energies (44 atoms, 24 k-points, bands at 6 k-points): 49 s on 16 vCPUs (Intel Xeon).", "r²SCAN+rVV10 single point with independent-particle optics (44 atoms, 48 k-points, 24-point k-mesh for the optics, 171 bands, k·p interpolation between the k-points): 44 s on 16 vCPUs (Intel Xeon).", "r²SCAN+rVV10 single point with independent-particle optics (44 atoms, 48 k-points, 1 k-point for the optics, 61 empty bands): 25 s on 16 vCPUs (Intel Xeon).", "Together these used 31 vCPU-minutes."]}}